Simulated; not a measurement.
{"formula": "MoSe2", "space_group": "P6_3/mmc", "property": "point defect", "of": {"defect": "Fe on Mo's site"}, "method": {"name": "r²SCAN+rVV10 supercell at one k-point, searched from several starting structures in PBEsol, corrected for its size, and set against HSE06's band edges", "program": "VASP 6.6.1, with our DFT code for the band edges and the permittivity, and pydefect 0.10.1 for the correction", "known_error": "Twenty-nine levels of Ti to Cu, nearly all in tetrahedral semiconductors, were 0.2 eV from measured ones on average, but both in gaps of over 3.5 eV were 0.8 too high; formation energies were 0.5 eV off for Schottky and Frenkel pairs, nearly all in halides, and a like calculation of neutral oxygen vacancies was 0.8 eV off."}, "notes": ["Charges from +2 to −4 were calculated, in a supercell of 54 atoms whose images lie 9.9 Å apart. There, at one mean-value k-point, away from Γ, VASP relaxed 34 defect structures with PBEsol, and then, with r²SCAN+rVV10, the best at each charge that the defect held. A relaxation stops, often at its first step in the second functional, once it is predicted to gain under 4 meV more in the first or 8 meV in the second, and that gain is counted. One that runs out of steps may have up to 50 meV left. The size correction (after Kumagai and Oba) uses a static permittivity of 6.5 to 16.3 by axis.", "Where Fe has a partly filled d or f shell, its levels are less sure, since r²SCAN misplaces such a shell.", "Only the nearest neighbours are listed, so longer bonds may be left out.", "The remaining notes are on the crystal's structure and ground state.", "A real form can lie above another if it is made at high pressure or temperature. DFT can also misrank two forms, as r²SCAN puts rutile above anatase, and hcp Co above bcc."], "caution": "Some of these results are doubtful; see the notes after them.", "values": {"host_band_gap_eV": 1.48, "stable_charges": [1, 0, -1, -2], "transition_levels": [{"charges": "+1/0", "above_valence_band_eV": 0.33, "below_conduction_band_eV": 1.14}, {"charges": "0/-1", "above_valence_band_eV": 0.84, "below_conduction_band_eV": 0.63}, {"charges": "-1/-2", "above_valence_band_eV": 1.15, "below_conduction_band_eV": 0.32}], "formation_energy_with_fermi_level_at_valence_band_top_eV": {"+2": 1.46, "+1": 1.28, "0": 1.61, "-1": 2.45, "-2": 3.61}, "formation_energy_with_fermi_level_in_mid_gap_eV": 1.61, "growth_for_these_energies": {"favours_the_defect": "most", "chemical_potentials_from_elements_at_0_K_eV": {"Fe": -0.67, "Mo": -1.89}, "in_equilibrium_with": ["solid FeSe₂ from the Materials Project"]}, "unpaired_electrons": {"+1": 1, "0": 2, "-1": 3, "-2": 4}, "capture_of_a_carrier": {"charge_before": -1, "captures": "hole", "zero_phonon_line_eV": 0.84, "relaxation_energy_eV": 0.03, "mean_phonon_energy_meV": null, "huang_rhys_factor": null, "classical_barrier_to_nonradiative_capture_eV": null, "emission_peak_if_radiative_eV": 0.82, "emission_width_at_300_K_eV": 0.09}}, "structure": {"cell": {"a": 3.309, "c": 13.224}, "sites": [["Mo", "2b", 0, 0, 0.25], ["Se", "4f", "1/3", "2/3", 0.1248]], "relaxed_in": "r²SCAN+rVV10", "starting_structure": "a calculated one from the Materials Project"}, "ground_state": {"method": "r²SCAN+rVV10", "program": "our DFT code", "energy_above_hull_meV_per_atom": 6, "magnetic_order": "none"}, "notes_on_the_results": {"notes": ["The perfect crystal gains by a distortion that a defect or a carrier set off in another calculation, so it is probably unstable at 0 K, and these numbers are for the undistorted form.", "Aligned by the mean electrostatic potential, HSE06's valence-band top lies 0.22 eV below r²SCAN+rVV10's, and its conduction-band bottom 0.20 eV above r²SCAN+rVV10's, whose gap is 1.05 eV with the supercell's settings. Unless it is said below, a deep level stays put while those edges move, so its depth changes by that edge's shift.", "At a charge of −2, with four unpaired electrons and 70% of the atoms' spin on one Fe, it has 6 Se at 2.39 to 2.53 Å, where Mo had 6 Se at 2.53 Å. At a charge of −1, with three unpaired electrons and 61% of the atoms' spin on one Fe, it has 6 Se at 2.42 Å, where Mo had 6 Se at 2.53 Å. At a charge of 0, with two unpaired electrons and 60% of the atoms' spin on one Fe, it has 6 Se at 2.42 Å, where Mo had 6 Se at 2.53 Å. At a charge of +1, with one unpaired electron and 52% of the atoms' spin on one Fe, it has 6 Se at 2.40 to 2.44 Å, where Mo had 6 Se at 2.53 Å.", "At a charge of −1 the defect can capture a hole from the valence-band top, which frees 0.84 eV. The atoms then move, by 1.6 amu^½ Å in mass-weighted distance, and give 0.03 eV to phonons, so the emission peaks at 0.82 eV. They relax too little within the cell for the phonons' energy to be told from noise, but by a classical estimate the band is 0.09 eV wide at half its height at 300 K. As it came, that energy is 21 meV, for a Huang–Rhys factor of 1.3, which is only for information. The two states' parabolas cross 6.2 eV up, which is the classical barrier to capture without light. Any error in HSE06's gap passes into these energies. This isn't the light of a transition within Fe's own d or f shells, which wasn't calculated. With so little relaxation the barrier can't be told from noise either. In our tests in GaN, this method's emission peaks were 0.15 to 0.9 eV too low.", "The remaining notes are on the crystal's structure and ground state.", "The crystal lies 6 meV per atom above another structure of this formula, one from the Materials Project in space group R3m.", "At its size, the gap in r²SCAN+rVV10 is typically 20 to 40% too narrow, by our tests, and can be under half the real one."]}, "run_times": {"this_property": ["Our DFT code, r²SCAN single point, 2 runs (6 atoms): 4 s (98 k-points) and 5 s (363 k-points) on 4 vCPUs (Intel Xeon).", "Our DFT code, r²SCAN single point with band energies, 4 runs (6 atoms): from 3 s (98 k-points, bands at 22 k-points) to 7 s (98 k-points, bands at 70 k-points) on 4 vCPUs, summing to 19 s.", "Our DFT code, HSE06 single point with band energies (6 atoms, 128 k-points, bands at 3 k-points): 32 s on 16 vCPUs (AMD EPYC).", "Our DFT code, r²SCAN DFPT Γ-point phonons, permittivity and Born charges with their ground state (6 atoms, 128 k-points, 128-point k-mesh for the density and further k-points of its own for the field's response): 53 s on 4 vCPUs (AMD EPYC).", "pydefect, finite-size charge corrections, 35 runs: 2 to 3 s each on 4 vCPUs, summing to 77 s.", "Its runs, timed or not, include those on the perfect crystal, and any on an element, but not those behind its hull of competing phases."]}}